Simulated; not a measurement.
{"step": "N2O* → NO* + N*", "covered_by": "CH2CHCH2*, 3 in the cell, or 2.7 a nm²", "face": "Mo(110)", "about": "Part of a network of reactions for the thermal atomic layer deposition of Mo on itself. The slab was cut from the crystal at rev-vdW-DF2's lattice (a = 3.149 Å), and is 6.7 Å thick, with its lowest 50% of atoms held. In rev-vdW-DF2's tests of this slab with Cl, CO and an adatom, a finer k-mesh than the energies' moved an energy of adsorption by up to 0.03 eV (1.5%), a wider cell (where the site was the same) by 0.02 eV (0.8%), and more held layers by 0.02 eV (0.9%), where the percentages are of those energies' mean size. ", "method": "Plane-wave PAW DFT in our DFT code. rev-vdW-DF2 made the structures and vibrations, from starts that learned potentials proposed, and r²SCAN+rVV10, optB88-vdW and RPBE are single points on those structures. optB88-vdW is close kin to rev-vdW-DF2, so their agreement shows little. RPBE has no dispersion, so it binds large fragments too weakly, to the slab and to each other. A star marks what is adsorbed. Energies are electronic, with no zero-point energy unless they say so. PET-MAD ran with D3 dispersion. The slab is Mo64, with its lowest 32 atoms held, in a cell of 1.12 nm² by 22.5 Å, with a dipole correction. Its k-mesh is 2×2 shifted for structures and 3×3 for energies, which are extrapolated from a Gaussian smearing of 0.2 eV. Each energy had a search for lower electronic states. rev-vdW-DF2's also tested for a magnet, and the other methods have spin only where it found one. In a bond or a structure the slab's atoms are marked (s) and the layer's (l), and z is from the slab's highest atom under the layer alone. Atoms count as bonded within 1.22 times the sum of their covalent radii plus 0.1 Å, and hollows of different stacking aren't told apart. Wavenumbers are with the slab held still, so by the reduced mass the stretch of a bond to one of its atoms is too low, by up to about half where that atom is much the lighter. The layer is held still too, so the stretch of a heavy atom's bond to one of its light atoms can be several times too low. The layer's copies are spectators, and whatever the equation names is added to them. Every structure has that same count, which stay whole on the slab but are arranged anew, and its energy is taken against the layer alone, as its own search arranged it, which needn't be the lowest way. What is added can squeeze the spectators into the rest of a small cell, which can cost more than on a wide face at this coverage. Only a metal atom that is added, bare or in a complex, may bond to spectators, and not if one of its ligands is their like. Any other bond to one counts as another species, and so as another step. Whether such a layer would form, or last at a process's temperature, isn't tested here. Each reactant and product is at its lowest found, in a cell of its own with the whole layer. But N2O* was sought by landing the free molecule, so a lower form may lie behind a barrier. A path may pass through such a form, and the values still count from the given one.", "the_layer_alone_in_rev-vdW-DF2": {"copies_by_their_bonds": {"C to 1 Mo; C to 2 Mo; C to 3 Mo; H to 1 Mo (×2)": 2, "C to 1 Mo; C to 3 Mo (×2); H to 1 Mo (×2)": 1}}, "search": "The learned potential PET-MAD began 18 scans and 40 guesses with the bonds half made, tried tops in 64 further arrangements of the spectators, and refined the lowest. Another search began from a low pose of N2O* that DFT had relaxed. DFT tried only the lowest few paths, and a lower one may exist. Moves between sites, of the spectators too, are taken to be faster than the step.", "known_errors": ["Against 15 barriers of small molecules on Ru, Rh, Ir and NiAl, derived from measurements (three are those of functionals that match molecular beams, one of them RPBE), the mean absolute error was 0.41 eV (46% of the mean size) in rev-vdW-DF2, 0.50 (55%) in r²SCAN+rVV10, 0.35 (39%) in optB88-vdW and 0.16 (18%) in RPBE. On average rev-vdW-DF2 put the 7 from the gas 0.56 eV (77%) too low, the 5 splittings on the surface 0.29 eV (31%) too low and the 3 recombinations 0.28 eV (22%) too high. In rev-vdW-DF2, 29 differences between them of over 0.2 eV (0.87 on average) were 58% off, and 86% had the right sign. So rev-vdW-DF2 missed our pass mark (0.2 eV and 25%, with differences under 50% off and 85% right in sign). RPBE met it. Trends between faces are barely tested. No measured case had a halogen, a precursor or a large ligand, or was on Mo or a silicide.", "That check is of clean faces. Among spectators only two values were checked, water's binding among O on Ru and CO's barrier to burning among O on Rh (with 0.44 of a layer, against the measured 0.5), and the mean absolute error was 0.18 eV (20% of the mean size) in rev-vdW-DF2, 0.33 (37%) in r²SCAN+rVV10, 0.18 (21%) in optB88-vdW and 0.27 (30%) in RPBE. These are too few for a pass.", "A lower arrangement may exist. A fragment that is no step's reactant has seldom had such a start.", "Of 161 random states and tops on covered faces, a search twice as long from another seed found one lower by over 0.1 eV for 29 (18%), by 1.12 eV at most, and only a higher one for 25. It found one for 1 of the 2 that had none.", "In 14 random cases with no spin in the narrower cells, VASP's r²SCAN+rVV10 gave the saddles' heights over their two ends within 0.008 eV of this program's on average (1.0% of their mean size), and 0.04 eV at worst."], "outcome": "The top is a saddle that was converged on DFT's forces, with a negative curvature along its mode. DFT relaxations from its two sides gave the structures before and after it. Those could stop at 0.05 eV/Å, so either may be a shelf and no true minimum.", "top_above_the_reactants_eV": {"covered": {"rev-vdW-DF2": 0.52, "r²SCAN+rVV10": 0.61, "optB88-vdW": 0.52, "RPBE": 0.45, "range": "0.16 eV, 30% of their mean size (0.09 eV without RPBE)"}}, "top_above_the_free_molecule_eV": {"covered": {"rev-vdW-DF2": -2.65, "r²SCAN+rVV10": -2.84, "optB88-vdW": -2.72, "RPBE": -1.52, "range": "1.32 eV, 54% of their mean size (0.19 eV without RPBE)", "signs": "agree"}}, "top_above_the_products_eV": {"covered": {"rev-vdW-DF2": 2.32, "r²SCAN+rVV10": 2.54, "optB88-vdW": 2.34, "RPBE": 2.25, "range": "0.29 eV, 12% of their mean size (0.22 eV without RPBE)"}}, "reaction_energy_eV": {"covered": {"rev-vdW-DF2": -1.79, "r²SCAN+rVV10": -1.93, "optB88-vdW": -1.83, "RPBE": -1.79, "range": "0.14 eV, 8% of their mean size (0.14 eV without RPBE)", "signs": "agree"}}, "entrance": "PET-MAD pressed the molecule through the layer onto the slab and lifted it off in several ways, and DFT relaxed only the highest point of the lowest one or two, with the height of its centre held and springs that keep its bonds from stretching far, which can raise it. A point whose layer then moved by over 0.8 Å is passed over, so the easiest way in may be lower. It lay 4.8 Å from the slab, and at -0.14 eV against the free molecule in rev-vdW-DF2. So no clear barrier over the gas was seen, but the potential may hide one further in.", "rates": {"about": "By transition-state theory, at kT/h over the highest in free energy of the top and the two sides, with no tunnelling, diffusion or count of equivalent paths. Where two fragments meet, a constant is per site, and is to be multiplied by both coverages. The adsorbate's atoms vibrate harmonically on a rigid slab, with imaginary modes and those under 50 cm⁻¹ raised to that, which understates the entropy of what is loosely bound. They leave out the layer's own vibrations and the entropy of its arrangements.", "°C": [200, 300, 400], "forward": {"rev-vdW-DF2_zero_point_change_to_the_top_eV": -0.03, "rev-vdW-DF2_prefactor_over_the_top_at_300_°C_per_s": "6.3e+12", "log10_rate_constant_per_s": {"rev-vdW-DF2": [7.5, 8.4, 9.1], "r²SCAN+rVV10": [6.6, 7.7, 8.5], "optB88-vdW": [7.6, 8.5, 9.2], "RPBE": [8.3, 9.1, 9.7], "range": [1.7, 1.4, 1.2], "range_without_RPBE": [1.0, 0.8, 0.7]}}, "backward": {"rev-vdW-DF2_zero_point_change_to_the_top_eV": 0.0, "rev-vdW-DF2_prefactor_over_the_top_at_300_°C_per_s": "5.7e+12", "log10_rate_constant_per_s": {"rev-vdW-DF2": [-12.0, -7.6, -4.6], "r²SCAN+rVV10": [-14.3, -9.6, -6.3], "optB88-vdW": [-12.2, -7.8, -4.8], "RPBE": [-11.2, -7.0, -4.1], "range": [3.1, 2.6, 2.2], "range_without_RPBE": [2.3, 2.0, 1.7]}}, "from_the_gas": {"about": "Of an ideal gas that is trapped at every collision, and then either leaves or takes this step, on 15 sites a nm². It assumes a free way to where the path begins, which may be a ready hole in the layer, so the real chance may be orders of magnitude lower.", "collisions_per_site_and_s_at_10_Pa": [12000.0, 11000.0, 10000.0], "log10_chance_per_collision_if_the_way_in_is_free": {"rev-vdW-DF2": [0.0, 0.0, 0.0], "r²SCAN+rVV10": [0.0, 0.0, 0.0], "optB88-vdW": [0.0, 0.0, 0.0], "RPBE": [0.0, 0.0, 0.0], "range": [0.0, 0.0, 0.0], "range_without_RPBE": [0.0, 0.0, 0.0]}}}, "in_rev-vdW-DF2": {"apart": {"N2O*": "N to 3 Mo; N to 1 Mo; O to 2 Mo", "N*": "N to 3 Mo", "NO*": "N to 3 Mo; O to 2 Mo"}, "along_the_path": {"before": {"eV_against_the_top_on_the_structures_mesh": -0.51, "parting_N1–N2_Å": 1.32, "bonded": "N to 3 Mo; N to 1 Mo; O to 2 Mo"}, "top": {"eV_against_the_top_on_the_structures_mesh": 0.0, "parting_N1–N2_Å": 1.82, "bonded": "N to 3 Mo; N to 1 Mo; O to 1 Mo"}, "after": {"eV_against_the_top_on_the_structures_mesh": -1.92, "parting_N1–N2_Å": 2.76, "bonded": "N to 3 Mo (×2); O to 1 Mo"}}, "at_the_top": {"bonds_to_the_slab_Å": {"N1–Mo(s)": [2.0, 2.04, 2.12], "N2–Mo(s)": [2.1], "O3–Mo(s)": [2.06]}, "own_bonds_Å": {"N1–N2": 1.82, "N2–O3": 1.31}, "bader_charge_e": -1.81, "bader_charges_e": {"N1": -1.02, "N2": -0.14, "O3": -0.65}, "work_function_eV": {"the_layer_alone": 3.64, "with_it": 3.97}, "wavenumbers_cm-1": "348i 184 233 361 386 427 476 556 1010", "to_the_nearest_spectators_Å": ["N2–H(l) 2.27", "N1–H(l) 2.46", "N1–H(l) 2.88"]}}, "notes": ["The clean face's top is no saddle."], "doubts": ["Some of these results are doubtful; see the notes after them."], "notes_on_the_results": {"doubts": ["In rev-vdW-DF2 3 of 6 starts of N2O* didn't stay as they were. The lowest of those became N2* + O*, 1.66 eV below the given state, which may be short-lived.", "On PET-MAD 13 of 56 starts of N2O* broke up, so it may split where it reaches the slab, as most of those starts put it in a ready hole in the layer. Its state is only the lowest that stayed whole."]}, "run_times": ["a search for a fragment's layers with the learned potential PET-MAD (128 atoms): 2,305 s on 16 vCPUs (AMD EPYC).", "anneals by molecular dynamics, and relaxations with a learned potential, and not DFT (88 atoms): 115 s on one shared H100.", "relaxations with a learned potential, and not DFT (88 atoms): 1 s on one shared H100.", "rev-vdW-DF2 relaxation of a slab in our DFT code, 4 runs (88 atoms): 65 to 91 s each on 16 vCPUs (AMD EPYC).", "rev-vdW-DF2 single point on a slab in our DFT code, with a search for lower electronic states, 4 runs (88 to 91 atoms): 32 to 478 s each on 16 vCPUs (AMD EPYC).", "a search for a fragment's poses with the learned potential PET-MAD (67 atoms): 565 s on 16 vCPUs (AMD EPYC).", "a search for a step's saddles with the learned potential PET-MAD, 3 runs (67 to 91 atoms): 825 to 1,146 s each on 16 vCPUs (AMD EPYC, Intel Xeon).", "a search for a fragment's poses among spectators with the learned potential PET-MAD (91 atoms): 1,338 s on 16 vCPUs (Intel Xeon).", "rev-vdW-DF2 search for a saddle and its ends in our DFT code, with the learned potential PET-MAD choosing the steps, 2 runs (91 atoms): 930 to 5,357 s each on 16 vCPUs (AMD EPYC, Intel Xeon).", "r²SCAN+rVV10 single point on a slab in our DFT code, with a search for lower electronic states, 2 runs (88 to 91 atoms): 117 to 141 s each on 16 vCPUs (AMD EPYC).", "optB88-vdW single point on a slab in our DFT code, with a search for lower electronic states, 2 runs (88 to 91 atoms): 44 to 50 s each on 16 vCPUs (AMD EPYC).", "RPBE single point on a slab in our DFT code, with a search for lower electronic states, 2 runs (88 to 91 atoms): 36 to 41 s each on 16 vCPUs (AMD EPYC).", "rev-vdW-DF2 force constants of an adsorbate by finite differences in our DFT code (91 atoms): 385 s on 16 vCPUs (Intel Xeon)."]}